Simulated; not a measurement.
{"formula": "In3AsTe3", "space_group": "Cm", "property": "band gap", "method": {"name": "HSE06, without phonons or spin–orbit coupling, but for the values that name the coupling", "program": "dft"}, "notes": ["The change that spin–orbit coupling makes to the gap is from HSE06 made self-consistent with it.", "In our tests on 16 gaps under 4 eV, HSE06 with the coupling was 0.2 eV narrower than measured on average, and it can be 1 eV narrower in an ionic crystal.", "The remaining notes are on the crystal's structure and ground state.", "The ground state's two gaps alone don't show whether spin–orbit coupling has inverted the bands."], "caution": "Some of these results are doubtful; see the notes after them.", "values": {"band_gap_eV": 0.45, "gap_type": "direct", "valence_top_at": "Γ", "conduction_bottom_at": "Γ", "least_direct_gap_eV": 0.45, "band_gap_with_spin_orbit_eV": 0.36, "least_direct_gap_with_spin_orbit_eV": 0.36}, "structure": {"cell": {"a": 14.464, "b": 4.342, "c": 7.576, "beta": 99.46}, "sites": [["In", "2a", 0, 0, 0], ["In", "2a", 0.2426, 0, 0.7737], ["In", "2a", 0.4944, 0, 0.5207], ["As", "2a", 0.4293, 0, 0.8245], ["Te", "2a", 0.1902, 0, 0.1024], ["Te", "2a", 0.6896, 0, 0.5344], ["Te", "2a", 0.9117, 0, 0.3128]], "relaxed_in": "r²SCAN+rVV10", "starting_structure": "a calculated one, made by putting other elements into a structure from the Materials Project or the Crystallography Open Database and relaxing it with the learned potential PET-OMat"}, "ground_state": {"method": "r²SCAN+rVV10", "program": "dft", "energy_above_hull_meV_per_atom": 8, "band_gap_eV": 0.11, "band_gap_with_spin_orbit_eV": 0.06, "magnetic_order": "none"}, "notes_on_the_results": {"notes": ["In so narrow a gap the coupling may have inverted the bands, which this calculation doesn't check."], "on_the_method": {"known_error": "In our tests on 27 semiconductors to which it gave under 1 eV, HSE06 missed the measured gap by 0.2 eV on average."}}, "run_times": {"this_property": ["HSE06 single point with band energies, 6 runs (7 atoms): from 46 s (48 k-points, bands at 1 k-point) to 2.8 min (48 k-points, bands at 5 k-points) on 16 vCPUs, summing to 11 min.", "HSE06+SOC single point with band energies, 3 runs (7 atoms, 48 k-points): from 9.9 min (bands at 1 k-point) to 38 min (bands at 5 k-points) on 16 vCPUs (AMD EPYC), summing to 81 min.", "Together these used 24 vCPU-hours."]}}